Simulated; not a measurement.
{"formula": "Ba2YCu3O7", "space_group": "Pmmm", "property": "the elastic constants, and the bulk, shear and Young's moduli", "method": {"name": "small strains, starting from the crystal as relaxed in rev-vdW-DF2", "program": "VASP 6.6.1", "run_in": "rev-vdW-DF2", "as_run": ["VASP strained the relaxed crystal, in rev-vdW-DF2."], "by_quantity": ["bulk modulus: rev-vdW-DF2, Hill's mean"], "in_general": "The cell is strained slightly along each independent direction, its atoms are relaxed, and the elastic constants are read from the stresses, in the ground state's own method and magnetic order. The moduli are Hill's means for a dense polycrystal at 0 K. They say how a perfect crystal gives at first, and nothing of when it yields or breaks. Our DFT code, VASP or ABINIT gives the forces and stresses, and our own scripts fit the constants to them. Outside our DFT code they also relax the atoms, and they correct VASP's stress for its cutoff."}, "notes": ["VASP strained the relaxed crystal, in rev-vdW-DF2."], "structure": {"cell": {"a": 3.804, "b": 3.907, "c": 11.628}, "sites": [["Ba", "2q", 0, 0, 0.319], ["Y", "1a", 0, 0, 0], ["Cu", "1h", 0.5, 0.5, 0.5], ["Cu", "2t", 0.5, 0.5, 0.1478], ["O", "1d", 0.5, 0, 0.5], ["O", "2r", 0, 0.5, 0.1204], ["O", "2s", 0.5, 0, 0.1231], ["O", "2t", 0.5, 0.5, 0.3388]], "relaxed_in": "rev-vdW-DF2", "starting_structure": "a measured one from the Crystallography Open Database"}, "values": {"bulk_modulus_in_GPa": 123, "shear_modulus_in_GPa": 60, "Young's_modulus_in_GPa": 154}, "notes_on_the_results": {"notes": ["Elastic constants in GPa (atoms relaxed under strains of about 2%, x along a and y in the plane of a and b): C₁₁ = 226, C₁₂ = 123, C₁₃ = 69.4, C₂₂ = 239, C₂₃ = 64.6, C₃₃ = 163, C₄₄ = 53.2, C₅₅ = 44.8, C₆₆ = 86.9.", "A polycrystal, by Hill's mean: bulk modulus 123 GPa, shear modulus 59.7 GPa, Young's modulus 154 GPa, Poisson's ratio 0.29."]}, "run_times": {"this_calculation": ["The learned potential PET-OMat, finite-difference Hessian to precondition DFT's relaxation, 6 runs (13 atoms): 14 to 15 s each on 4 vCPUs (AMD EPYC), summing to 85 s.", "VASP, rev-vdW-DF2 relaxation in a fixed cell for the elastic constants, 6 runs (13 atoms, 1,125 k-points, 3 steps): 23 min to 1.7 h each on 16 vCPUs, summing to 4.6 h.", "Together these used 73 vCPU-hours."]}}